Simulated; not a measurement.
{"step": "CCHCHCHCCC* → CCHCHCHC* + C2*", "face": "CoAl(110)", "about": "Part of a network of reactions for the thermal atomic layer deposition of CoAl on itself. The slab was cut from the crystal at rev-vdW-DF2's lattice (a = 2.839 Å), and is 6.2 Å thick, with its lowest 50% of atoms held and Al and Co outermost. It's the face that NiAl and RhAl have lowest in rev-vdW-DF2, and its surface energy is 5% above that of CoAl's own lowest, (210), at the middle of the film's range of chemical potentials. In rev-vdW-DF2's tests of this slab with Cl, CO and an adatom, a finer k-mesh than the energies' moved an energy of adsorption by up to 0.02 eV (0.8%), a wider cell (where the site was the same) by 0.006 eV (0.3%), and more held layers by 0.04 eV (1.9%), where the percentages are of those energies' mean size. The clean slab has no moment in rev-vdW-DF2, but r²SCAN+rVV10 has a magnetic state that is 41 meV an atom lower, which isn't used.", "method": "Plane-wave PAW DFT in our DFT code. rev-vdW-DF2 made the structures and vibrations, from starts that learned potentials proposed, and r²SCAN+rVV10, optB88-vdW and RPBE are single points on those structures. optB88-vdW is close kin to rev-vdW-DF2, so their agreement shows little, and RPBE has no dispersion, so it binds large fragments too weakly. A star marks what is adsorbed. Each fragment is alone in its cell on a clean face, where a film that grows is crowded and rough. Energies are electronic, with no zero-point energy unless they say so. The slab is Al32Co32, with its lowest 32 atoms held, in a cell of 0.91 nm² by 25 Å, with a dipole correction. Its k-mesh is 2×2 shifted for structures and 3×3 shifted for energies, which are extrapolated from a Gaussian smearing of 0.2 eV. Each energy had a search for lower electronic states. rev-vdW-DF2's also tested for a magnet, and the other methods have spin only where it found one. Wavenumbers are with the slab held still, so by the reduced mass the stretch of a bond to one of its atoms is too low, by up to about half where that atom is much the lighter. Reactants and products are each at their lowest found, and apart, from runs that aren't among those timed here. Atoms count as bonded within 1.22 times the sum of their covalent radii plus 0.1 Å, and hollows of different stacking aren't told apart.", "search": "The learned potential PET-MAD began 18 scans and 40 guesses with the bonds half made, and refined the lowest, which it also tried at 24 other places. Another learned potential climbed from 32 copies of the lowest tops. DFT tried 2 of the lowest paths, and a lower one may exist. Moves between sites and conformers are taken to be faster than the step. One calculator jumped between all these structures, which is the likely cause of any warning on its trajectory's energy.", "known_errors": ["Against 15 barriers of small molecules on Ru, Rh, Ir and NiAl, derived from measurements (three are those of functionals that match molecular beams, one of them RPBE), the mean absolute error was 0.41 eV (46% of the mean size) in rev-vdW-DF2, 0.50 (55%) in r²SCAN+rVV10, 0.35 (39%) in optB88-vdW and 0.16 (18%) in RPBE. On average rev-vdW-DF2 put the 7 from the gas 0.56 eV (77%) too low, the 5 splittings on the surface 0.29 eV (31%) too low and the 3 recombinations 0.28 eV (22%) too high. In rev-vdW-DF2, 29 differences between them of over 0.2 eV (0.87 on average) were 58% off, and 86% had the right sign. So rev-vdW-DF2 missed our pass mark (0.2 eV and 25%, with differences under 50% off and 85% right in sign). RPBE met it. Trends between faces are barely tested. No measured case had a halogen, a precursor or a large ligand, or was on Mo or a silicide.", "A random 162 steps were searched again on PET-MAD alone, about three times as hard and from another seed. In rev-vdW-DF2 its top was over 0.1 eV lower (about 14% of a typical barrier) in 24, and that much higher in 11. Only 10 of the lower ones were converged saddles that lead to the products, and those were at most 0.5 eV lower.", "As a test of the program alone, VASP made r²SCAN+rVV10 single points on the same structures for 1099 steps of smaller fragments without spin. Its barriers differed from our DFT code's by a mean 0.004 eV (0.6% of their mean size), and by at most 0.03."], "outcome": "The top is a saddle that was converged on DFT's forces, with a negative curvature along its mode. DFT relaxations from its two sides gave the structures before and after it. Those could stop at 0.05 eV/Å, so either may be a shelf and no true minimum.", "top_above_the_reactants_eV": {"rev-vdW-DF2": 0.33, "r²SCAN+rVV10": 0.27, "optB88-vdW": 0.34, "RPBE": 0.36, "range": "0.09 eV, 28% of their mean size (0.07 eV without RPBE)"}, "reaction_energy_eV": {"rev-vdW-DF2": -0.69, "r²SCAN+rVV10": -0.68, "optB88-vdW": -0.75, "RPBE": -0.79, "range": "0.11 eV, 15% of their mean size (0.07 eV without RPBE)", "signs": "agree"}, "rates": {"about": "By transition-state theory, at kT/h over the highest in free energy of the top and the two sides, with no tunnelling, diffusion or count of equivalent paths. Where two fragments meet, a constant is per site, and is to be multiplied by both coverages. The adsorbate's atoms vibrate harmonically on a rigid slab, with imaginary modes and those under 50 cm⁻¹ raised to that, which understates the entropy of what is loosely bound.", "°C": [200, 300, 400], "forward": {"rev-vdW-DF2_zero_point_change_to_the_top_eV": -0.04, "rev-vdW-DF2_prefactor_over_the_top_at_300_°C_per_s": "7.5e+12", "log10_rate_constant_per_s": {"rev-vdW-DF2": [9.8, 10.3, 10.7], "r²SCAN+rVV10": [10.3, 10.8, 11.1], "optB88-vdW": [9.6, 10.2, 10.6], "RPBE": [9.4, 10.0, 10.5], "range": [0.9, 0.8, 0.6], "range_without_RPBE": [0.7, 0.6, 0.5]}}, "backward": {"rev-vdW-DF2_zero_point_change_to_the_top_eV": -0.01, "rev-vdW-DF2_prefactor_over_the_top_at_300_°C_per_s": "2.3e+12", "log10_rate_constant_per_s": {"rev-vdW-DF2": [1.6, 3.5, 4.8], "r²SCAN+rVV10": [2.2, 4.0, 5.2], "optB88-vdW": [0.8, 2.8, 4.2], "RPBE": [0.2, 2.3, 3.8], "range": [2.0, 1.7, 1.4], "range_without_RPBE": [1.4, 1.2, 1.0]}}}, "in_rev-vdW-DF2": {"apart": {"CCHCHCHCCC*": "C to 2 Al and 1 Co (×2); C to 1 Al and 2 Co (×2)", "CCHCHCHC*": "C to 2 Al and 2 Co (×2)", "C2*": "C to 1 Al and 2 Co (×2)"}, "along_the_path": {"before": {"eV_against_the_top_on_the_structures_mesh": -0.34, "parting_C2–C3_Å": 1.45, "bonded": "C to 2 Al and 1 Co (×2); C to 1 Al and 2 Co (×2)"}, "top": {"eV_against_the_top_on_the_structures_mesh": 0.0, "parting_C2–C3_Å": 1.86, "bonded": "C to 2 Al and 1 Co (×2); C to 2 Al and 2 Co (×2)"}, "after": {"eV_against_the_top_on_the_structures_mesh": -0.36, "parting_C2–C3_Å": 2.51, "bonded": "C to 2 Al and 1 Co (×2); C to 1 Al and 2 Co; C to 2 Al and 2 Co"}}, "at_the_top": {"bonds_to_the_slab_Å": {"C1–Co(s)": [1.85], "C1–Al(s)": [2.07, 2.13], "C2–Co(s)": [1.88], "C2–Al(s)": [2.17, 2.19], "C3–Co(s)": [1.9, 1.95], "C3–Al(s)": [2.49, 2.5], "C10–Co(s)": [1.86, 1.9], "C10–Al(s)": [2.25, 2.5]}, "own_bonds_Å": {"C1–C2": 1.32, "C2–C3": 1.86, "C3–C4": 1.41, "C4–C6": 1.4, "C6–C8": 1.4, "C8–C10": 1.4}, "bader_charge_e": -2.82, "bader_charges_e": {"C1": -0.83, "C2": -0.68, "C3": -0.55, "C4": 0.0, "C6": -0.01, "C8": -0.02, "C10": -0.85}, "work_function_eV": {"clean": 5.0, "with_it": 4.45}, "d_band_centre_of_the_bonded_atoms_when_clean_eV": -0.72, "largest_move_of_a_slab_atom_Å": 0.25, "wavenumbers_cm-1": "358i 71 168 213 298 350 367 378 427 446 467 492 520 544 580 714 835 838 936 1011 1142 1189 1231 1326 1440 1448 1469 3026 3050 3076", "structure_Å": "C1 0.00 0.00 1.15; C2 1.06 -0.79 1.21; C3 1.29 -2.63 1.28; C4 1.39 -2.92 2.65; H5 1.90 -2.21 3.31; C6 0.83 -4.06 3.24; H7 0.97 -4.19 4.32; C8 0.09 -5.03 2.56; H9 -0.32 -5.87 3.14; C10 -0.14 -5.02 1.18; Al(s) -0.45 -1.54 -0.15; Al(s) 1.45 0.93 -0.10; Co(s) -1.09 0.86 -0.07; Co(s) 2.20 -1.56 -0.06; Al(s) 3.08 -3.83 0.03; Co(s) 0.54 -3.75 -0.06; Al(s) -1.98 -3.77 0.03; Al(s) 1.44 -6.11 0.02; Co(s) -1.01 -6.00 -0.14"}}, "doubts": ["Some of these results are doubtful; see the notes after them."], "notes_on_the_results": {"doubts": ["CCHCHCHC* has a moment, but r²SCAN+rVV10 would make the whole slab a magnet. So that method ran without spin, and its energy includes rev-vdW-DF2's change with spin, of -0.00 eV.", "C2* had the program's warning on its electronic state: unconfirmed nonmagnetic state."]}, "run_times": ["a search for a fragment's poses with the learned potential PET-MAD (74 atoms): 611 s on 16 vCPUs (Intel Xeon).", "a search for a step's saddles with the learned potential PET-MAD (74 atoms): 309 s on 16 vCPUs (AMD EPYC).", "rev-vdW-DF2 search for a saddle and its ends in our DFT code, with the learned potential PET-MAD choosing the steps (74 atoms): 254 s on 16 vCPUs (AMD EPYC).", "rev-vdW-DF2 relaxation of a slab in our DFT code (64 atoms): 17 s on 16 vCPUs (AMD EPYC).", "rev-vdW-DF2 single point on a slab in our DFT code, with a search for lower electronic states, 3 runs (64 to 74 atoms): 11 to 1,346 s each on 16 vCPUs (AMD EPYC, Intel Xeon).", "r²SCAN+rVV10 single point on a slab in our DFT code, with a search for lower electronic states, 2 runs (64 to 74 atoms): 66 to 139 s each on 16 vCPUs (AMD EPYC, Intel Xeon).", "optB88-vdW single point on a slab in our DFT code, with a search for lower electronic states, 2 runs (64 to 74 atoms): 23 to 50 s each on 16 vCPUs (AMD EPYC, Intel Xeon).", "RPBE single point on a slab in our DFT code, with a search for lower electronic states, 2 runs (64 to 74 atoms): 18 to 32 s each on 16 vCPUs (AMD EPYC).", "searches for saddles and their ends with a learned potential, and not DFT (74 atoms): 18 s on one shared H100.", "rev-vdW-DF2 force constants of an adsorbate by finite differences in our DFT code, 2 runs (74 atoms): 324 to 436 s each on 16 vCPUs (AMD EPYC, Intel Xeon)."]}